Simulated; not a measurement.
{"formula": "Ta2FePd", "space_group": "P4/mmm", "property": "orbital make-up of the electronic states", "method": {"name": "r²SCAN, with Löwdin's projections of the states", "program": "our DFT code", "known_error": "In our tests on 61 crystals, our DFT code and VASP agreed within 0.05 eV on a centre and 1 point on a share nine times in ten, but another choice of orbitals often changes a share by 10 to 60% of itself, and typically moves a centre by 0.1 eV, or by 0.3 for an early metal's d and 0.7 for a metal's p."}, "notes": ["Our DFT code projects the states on free atoms' orbitals, made orthogonal by Löwdin's method, and our own script averages over energy, so counts and shares are approximate.", "A shell's centre is the mean energy of the middle 80% of its filled states, over all its element's atoms, and its marks are the means around their 10% and 90% points. Its count includes its share of the bonds, so a formally empty shell has one too.", "Energies are from the Fermi level, and states are counted down to −12 eV, or −17 for Ta 5d. A shell may have gaps between its marks, so its centre is a mean and needn't be a level. Weight in a distant band can pull a mark far out, and the centre too.", "Densities of states are of both spins, and are converged to about 5%, except beside narrow peaks and in dips. Those at the Fermi level are averaged over about 0.1 eV, so beside a steep edge they take in its tail.", "The rest of the states lies in shells that aren't named, such as most elements' outer s, or in no orbital, as between the atoms. Most metals' empty p shells aren't projected on, so their neighbours' counts and shares take in part of that weight.", "These states are calculated without spin–orbit coupling, which would split Ta 5d.", "The remaining notes are on the crystal's structure and ground state.", "r²SCAN puts the magnetic metals Cr, Fe and Co too low in energy beside many of their compounds, so one that has been made can seem unstable, most of all where that element is among its competing phases.", "r²SCAN can give a metal moments that are too large, or that the real one lacks, and can choose the wrong order."], "caution": "The crystal's structure or ground state is in some doubt; see the notes after the results.", "values": {"filled_shells": {"Ta 5d": {"electrons_per_atom": 4.0, "centre_eV": -2.6, "lower_mark_eV": -5.1, "upper_mark_eV": -0.5}, "Fe 3d": {"electrons_per_atom": 6.8, "centre_eV": -2.22, "lower_mark_eV": -4.0, "upper_mark_eV": -0.6}, "Pd 4d": {"electrons_per_atom": 9.2, "centre_eV": -3.85, "lower_mark_eV": -5.3, "upper_mark_eV": -2.0}}, "states_at_the_fermi_level_per_eV_per_atom": 0.58, "mean_states_per_eV_per_atom_in_ranges_from_the_fermi_level": {"−1.5 to 0 eV": 0.89, "−0.3 to 0 eV": 0.63, "0 to 0.3 eV": 0.58, "0 to 1.5 eV": 0.81}, "shares_at_the_fermi_level_percent": {"Ta 5d": 55, "Fe 3d": 24, "Pd 4d": 8, "the rest": 12}, "states_at_the_fermi_level_per_eV_per_atom_of_its_element": {"Ta 5d": 0.64, "Fe 3d": 0.57, "Pd 4d": 0.19}}, "structure": {"cell": {"a": 2.885, "c": 7.339}, "sites": [["Ta", "2g", 0, 0, 0.2244], ["Fe", "1c", 0.5, 0.5, 0], ["Pd", "1d", 0.5, 0.5, 0.5]], "relaxed_in": "r²SCAN", "starting_structure": "a calculated one from the Alexandria database"}, "ground_state": {"method": "r²SCAN", "program": "our DFT code", "energy_above_hull_meV_per_atom": 120, "magnetic_order": "ferromagnetic", "kind_of_order_is_decided_in_this_method": false}, "notes_on_the_results": {"notes": ["Within 1.5 eV of the Fermi level the density of states, per eV and atom and averaged over about 0.1 eV, is highest (1.34) at −0.60 eV. Within 1.5 eV of the Fermi level it is lowest (0.53) at the upper end of that range.", "The remaining notes are on the crystal's structure and ground state.", "The magnetic order is undecided, since the lowest states are too close to rank with confidence."]}, "run_times": {"this_property": ["Our DFT code, r²SCAN single point with density of states (4 atoms, 720 k-points, 4,761-point k-mesh for the density of states, spin-polarised): 56 s on 4 vCPUs (AMD EPYC)."]}}